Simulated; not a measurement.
{"formula": "RuAl", "space_group": "Pm-3m", "property": "surface energy and work function", "of": {"face": "(1 0 0)", "terminations": ["Al, with Ru at 1.49 Å beneath it as cut", "Ru, with Al at 1.49 Å beneath it as cut"]}, "method": {"name": "r²SCAN on a slab", "program": "dft", "known_error": "In our r²SCAN tests, work functions were 0.2 eV too low on average and up to 0.7 (37 faces of 16 crystals), and five elements' mean surface energies within 21% of measurement; compounds' are untested."}, "notes": ["The surface stress is rough: in our test on one face of a metal, it went from 0.8 to 1.9 N/m with the mesh and the thickness.", "The cut breaks 45.0 Ru–Al (2.58 Å), 11.2 Al–Al (2.98 Å) and 11.2 Ru–Ru (2.98 Å) bonds per nm², for the two new faces together.", "The slab's two sides differ, so its energy and stress are their means, and any pair of numbers is in the order of the terminations.", "The slab is bare and stoichiometric. A learned potential (PET-OMat) chose its cut and starting positions, from which r²SCAN relaxed it, with its middle held. A reconstruction may have been missed, and no other thickness was tried."], "values": {"mean_surface_energy_J_per_m2": 2.8, "work_function_eV": [3.18, 4.55], "mean_tensile_surface_stress_averaged_over_directions_N_per_m": 0.0, "outer_atoms_move_out_from_slab_middle_A": [{"Al": -0.2}, {"Ru": -0.05}]}, "structure": {"cell": {"a": 2.982}, "sites": [["Ru", "1a", 0, 0, 0], ["Al", "1b", 0.5, 0.5, 0.5]], "relaxed_in": "r²SCAN", "starting_structure": "a measured one from the Crystallography Open Database", "slab": {"atoms": 20, "thickness_A": 14.9, "surface_cell": {"a": 4.22, "b": 4.22, "gamma": 90.0}}}, "ground_state": {"method": "r²SCAN", "program": "dft", "energy_above_hull_meV_per_atom": 0, "magnetic_order": "none"}, "notes_on_the_results": {"notes": ["Relaxing doubles the face's cell."]}, "run_times": {"this_property": ["The learned potential PET-OMat, screening and relaxations of candidate slabs, 3 runs (at most 112 atoms): from 16 s (1 face) to 45 s (7 faces) on 16 vCPUs, summing to 84 s.", "r²SCAN relaxation in a fixed cell, 4 runs (cell with vacuum): from 15 s (14 atoms, 117 k-points, 3 steps) to 2.2 min (36 atoms, 45 k-points, 7 steps) on 16 vCPUs, summing to 4.1 min.", "r²SCAN single point, 4 runs (cell with vacuum): from 8 s (18 atoms, 169 k-points) to 38 s (36 atoms, 104 k-points) on 16 vCPUs, summing to 92 s.", "r²SCAN single point, 4 runs: from 5 s (4 atoms, 3,718 k-points) to 39 s (4 atoms, 3,952 k-points) on 4 vCPUs (AMD EPYC), summing to 63 s.", "Together these used 1.9 vCPU-hours.", "These runs were for 4 cuts of its faces together."]}}